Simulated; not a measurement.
{"formula": "Ca(OH)2", "space_group": "P-3m1", "property": "the optical frequencies, with the atoms that move in each", "method": {"name": "lattice dynamics at Γ, starting from the crystal as relaxed in B3LYP", "program": "our DFT code", "run_in": "B3LYP", "as_run": ["Our DFT code calculated the vibrations at Γ by perturbation theory in B3LYP, for the relaxed crystal."], "in_general": "The harmonic frequencies at the zone centre of the primitive cell are calculated in the ground state's own method and magnetic order, for a metal or an insulator. They leave out the longitudinal shift, anharmonicity and the rest of the zone, so they can't show that a crystal is stable. Against 15 or more crystals' measurements, r²SCAN's and HSE06's highest frequency was typically 2 or 3% off, more if soft. Our DFT code gives the force constants, or VASP the forces on displaced atoms, from which our own scripts take them. The scripts impose the crystal's symmetry and the acoustic sum rule, and find the modes."}, "notes": ["Our DFT code calculated the vibrations at Γ by perturbation theory in B3LYP, for the relaxed crystal."], "structure": {"cell": {"a": 3.624, "c": 5.108}, "sites": [["Ca", "1a", 0, 0, 0], ["O", "2d", "1/3", "2/3", 0.2242], ["H", "2d", "1/3", "2/3", 0.4119]], "relaxed_in": "B3LYP", "starting_structure": "a measured one from the Crystallography Open Database"}, "values": {"lowest_optical_vibration_at_Γ_in_cm⁻¹": 242, "highest_vibration_at_Γ_without_the_longitudinal_shift_in_cm⁻¹": 3832}, "notes_on_the_results": {"notes": ["Optical vibrations at Γ in cm⁻¹, each with the element that has the largest share of its kinetic energy: 242 (×2, 99% O), 276 (×2, 55% O), 353 (51% O), 353 (94% O), 392 (×2, 97% H), 650 (×2, 99% H), 3821 (94% H), 3832 (94% H). In a polar crystal these are the transverse frequencies.", "Each element's frequency in cm⁻¹, if one of its atoms moved in every primitive cell, all in step, with the other atoms held, as a root mean square over sites and directions: Ca 207, O 592 and H 2188. That leaves out the forces between an atom and its own copies, the nearest 3.6 Å away, so an atom that moved alone could be far faster. The root mean square of all the frequencies at Γ, with the three acoustic ones as zero, is 1437 cm⁻¹."]}, "run_times": {"this_calculation": ["Our DFT code, B3LYP DFPT Γ-point phonons with their ground state (5 atoms, 240 k-points): 2.5 min on 16 vCPUs (AMD EPYC)."]}}